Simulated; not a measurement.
{"series": "the O vacancy + H₂ → 2 H on its cations, at the vacancy that O125 leaves in a stack of amorphous HfO₂ on amorphous InGa₃Zn₂O₈, and in stacks made from the same glass, by the channel's share of In among In and Ga", "what_changes": "the channel's share of In among In and Ga, and with it the glass's own bonds and built-in field, as it rearranged when its cations were replaced. So a change between members is partly an accident of this small cell, and needn't have the sign of the mean over a film", "about": "These values are gathered from the members' own records, and the series may have further members that aren't given here. A pair of members is compared in the methods that have both. The methods disagree on it if two put it in opposite orders, each by more than any stated margin, and it's otherwise too close to tell if one is within that margin. Signs are counted likewise. A percentage is null where the mean size is within the margin. Agreement between methods doesn't show that they're right.", "quantities": [{"quantity": "the reverse barrier, in eV", "methods_and_checks": ["Plane-wave PAW DFT, with waves that fade out about a cutoff of 510 eV and end at 561, the one k-point (¼, ¼, ¼) and 0.01 eV of Gaussian smearing. A learned potential proposed each route, and r²SCAN and HSE06 each relaxed its ends and its elastic band, unless a member's note says otherwise. The other hybrids are single points on HSE06's path, and the other functionals on r²SCAN's. Each member has its own lowest route, so the partner atoms can differ, as well as what the series changes. A route has a start and an end. Each is this route's own local minimum, with the reactants or the products side by side, and their lowest form can lie well under it. A site alone was relaxed once from the clean stack's structure, with no search for lower forms. Against 10 measured activation energies of H₂'s reaction with dangling bonds and of the H's loss, with zero-point terms, HSE06 was 0.35 eV off on average (16% of their size). That missed our marks, but beat predicting no change between like cases. The others' mean misses were: HISS 0.36 eV (17%), r²SCAN 0.39 eV (18%). At the Si and Ge of a channel, its barriers counted from H₂ in the gas were on average 0.33 eV too low (21%), and its energies to free an H atom 0.48 eV too high (18%). Some of the measured barriers count from H₂ dissolved in the oxide, which could move that first error by 0.1 eV (6%) either way. Those are all in Si, SiGe, SiC or SiO₂, and no other material's, passivant's or step's energy was checked."], "members": [{"member": "25%: a vacancy of O, with amorphous InGa₃Zn₂O₈", "note": "In HSE06 the program warned that an end may lie above its minimum, which would make the barrier from it too low. In HSE06 an atom over 5 Å away moves by over 0.4 Å between the ends, so the energies may include a change in the stack itself. In HSE06 the path passes a well of at least 0.62 eV, so it is more than one step, and only one of its tops was climbed. In HSE06 the path dips at least 0.62 eV under its start on that side of the top, so the barrier from that dip is higher. In r²SCAN another route's start, with the reactants placed otherwise, lies 0.43 eV under this one's, so the barrier from there is that much higher. The two paths differ in whether Ga14–O121, Ga13–O231, Ga14–O115, Ga19–O121 and In32–O233 change, so some of the functionals' spread may come from that.", "HSE06": 1.02, "r²SCAN": 0.96, "r²SCAN+rVV10": 0.97, "RPBE": 0.82}, {"member": "50%: a vacancy of O, with amorphous InGaZnO₄", "note": "The two paths differ in whether Zn53–O99 changes, so some of the functionals' spread may come from that.", "r²SCAN": 0.41, "r²SCAN+rVV10": 0.39, "RPBE": 0.19}, {"member": "75%: a vacancy of O, with amorphous In₃GaZn₂O₈", "note": "In HSE06 and r²SCAN an atom over 5 Å away moves by over 0.4 Å between the ends, so the energies may include a change in the stack itself. In r²SCAN the program warned that an end may lie above its minimum, which would make the barrier from it too low. The two paths differ in whether In5–O195, In6–O75 and In39–H262 change, so some of the functionals' spread may come from that.", "HSE06": 0.82, "HISS": 1.15, "RPBE": 0.39}]}, {"quantity": "the top's height over the separated reactants, with the site neutral, any molecule in the gas and any carrier at the band edge of the material that each member names, in eV", "methods_and_checks": ["Plane-wave PAW DFT, with waves that fade out about a cutoff of 510 eV and end at 561, the one k-point (¼, ¼, ¼) and 0.01 eV of Gaussian smearing. A learned potential proposed each route, and r²SCAN and HSE06 each relaxed its ends and its elastic band, unless a member's note says otherwise. The other hybrids are single points on HSE06's path, and the other functionals on r²SCAN's. Each member has its own lowest route, so the partner atoms can differ, as well as what the series changes. A route has a start and an end. Each is this route's own local minimum, with the reactants or the products side by side, and their lowest form can lie well under it. A site alone was relaxed once from the clean stack's structure, with no search for lower forms. Against 10 measured activation energies of H₂'s reaction with dangling bonds and of the H's loss, with zero-point terms, HSE06 was 0.35 eV off on average (16% of their size). That missed our marks, but beat predicting no change between like cases. The others' mean misses were: HISS 0.36 eV (17%), r²SCAN 0.39 eV (18%). At the Si and Ge of a channel, its barriers counted from H₂ in the gas were on average 0.33 eV too low (21%), and its energies to free an H atom 0.48 eV too high (18%). Some of the measured barriers count from H₂ dissolved in the oxide, which could move that first error by 0.1 eV (6%) either way. Those are all in Si, SiGe, SiC or SiO₂, and no other material's, passivant's or step's energy was checked."], "members": [{"member": "50%: a vacancy of O, with amorphous InGaZnO₄", "note": "The two paths differ in whether Zn53–O99 changes, so some of the functionals' spread may come from that.", "r²SCAN": 0.8}, {"member": "75%: a vacancy of O, with amorphous In₃GaZn₂O₈", "note": "In HSE06 and r²SCAN an atom over 5 Å away moves by over 0.4 Å between the ends, so the energies may include a change in the stack itself. In r²SCAN the program warned that an end may lie above its minimum, which would make the barrier from it too low. The two paths differ in whether In5–O195, In6–O75 and In39–H262 change, so some of the functionals' spread may come from that.", "HSE06": 0.96, "HISS": 0.99}]}]}